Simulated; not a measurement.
{"formula": "Sr2MgSn", "space_group": "Fm-3m", "property": "band gap", "method": {"name": "HSE06, without phonons or spin–orbit coupling, but for the values that name the coupling", "program": "dft", "known_error": "In our tests HSE06 closed several narrow gaps, of up to 0.3 eV, and an optical one of 0.75 eV. A zero can also be false where the real crystal has a lower symmetry."}, "structure": {"cell": {"a": 8.135}, "sites": [["Sr", "8c", 0.25, 0.25, 0.25], ["Mg", "4a", 0, 0, 0], ["Sn", "4b", 0.5, 0.5, 0.5]], "relaxed_in": "r²SCAN", "starting_structure": "a calculated one from the Alexandria database"}, "values": {"band_gap_eV": 0.0, "band_gap_with_spin_orbit_eV": 0.0}, "ground_state": {"method": "r²SCAN", "program": "dft", "energy_above_hull_meV_per_atom": 119, "band_gap_eV": 0.0, "band_gap_with_spin_orbit_eV": 0.0, "magnetic_order": "none"}, "notes_on_the_results": {"notes": ["The valence and conduction bands overlap, by at least 0.06 eV.", "When HSE06 is made self-consistent with spin–orbit coupling, any gap is still under 0.05 eV."]}, "run_times": {"this_property": ["HSE06 single point with band energies (4 atoms, 5×5×5 k-mesh, bands at 7 k-points): 11 s on 16 vCPUs (AMD EPYC).", "HSE06+SOC single point with band energies (4 atoms, 5×5×5 k-mesh, bands at 3 k-points): 57 s on 16 vCPUs (AMD EPYC).", "Together these used 18 vCPU-minutes."]}}